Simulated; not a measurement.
{"formula": "AlN", "crystal": "AlN", "space_group": "P6_3mc", "property": "how much a point defect lowers the lattice thermal conductivity", "of": {"defect": "As on Al's site", "site": "2b (0.3333, 0.6667, 0.0017)", "charge": 2, "unpaired_electrons": 0, "guest's_distance_from_that_site_in_r²SCAN_Å": 0.0, "masses_amu": {"As": 74.9, "Al": 27.0}, "1e20_per_cm3_as_percent_of_the_atoms": 0.1}, "series": ["Defects on Al's site in AlN, at a charge of +2, as scatterers of heat", "As on Al's site in AlN, at each charge, as a scatterer of heat", "As on Al's site in different crystals, at a charge of +2, as a scatterer of heat"], "method": {"programs": "VASP 6.6.1 for the forces, phono3py 4.13 for three-phonon scattering and the Boltzmann equation, FourPhonon 1.3 for four-phonon scattering, and our own scripts for the sum over the three lowest branches, isotope scattering (by Tamura's formula), relaxations, force constants and T-matrix", "steps": ["The defect's spin and starting structure were taken from a separate search of ours in VASP, among several structures. By that search's energies in r²SCAN, set against HSE06's band edges, this is its stable charge for Fermi levels from 0 to 3.27 eV above the valence-band top, in a gap of 5.6 eV.", "It was relaxed in r²SCAN in supercells of 72 and 192 sites, and from r²SCAN's structure in HSE06 and in PBEsol in 72, each at that method's own lattice constants, in a uniform background charge. Since one k-point can distort a defect in the small supercell, r²SCAN relaxed it there with 3 symmetric ones, and the force that one alone then leaves was taken out of the other two methods' relaxations. Its distances and stretching constants are given for the large supercell in r²SCAN, and for the small one in the other two.", "In each of those, force constants were calculated for the guest and its first neighbours, and for any far-moved or spin-bearing atoms and their neighbours, by moves of ±0.02 Å, with symmetry used for equivalent atoms. In r²SCAN's small supercell that was done for the nearest 18 atoms, out to about the second neighbours, and every method takes the outer ones' part from there. HSE06 and PBEsol take the change from the small supercell to the large one from r²SCAN. Further out, to about 9 Å, the change in the force constants comes from the defect's strain and the pure crystal's third-order constants.", "Each phonon's rate of scattering is the T-matrix's, which holds to all orders for one defect in an endless crystal (after Mingo and others, 2010). It's averaged over the defect's orientations, multiplied by the concentration, and added to the phonon's other rates. A rate that is given for a frequency is a weighted mean over the phonons within about 12% of it, each scaled to it as the fourth power (or within about 20% and as the square, for the pure crystal's). So near a sharp resonance it can be far from the rate at that very frequency. Mass and bonds interfere, so their separate parts don't add up to the whole. A resonance here is a frequency at which one scattering channel's phase shift rises through an odd multiple of π/2, where that channel scatters as strongly as it can. It may be sharp or very broad, and is counted only if the shift goes on by at least 0.1π before it falls back. The shifts are found with the crystal's spectrum smoothed over about 0.2% of its highest frequency, so a resonance that needs a sharper feature of that spectrum, such as a flat band's edge, isn't counted. In 200 tests on coarser grids of frequencies and wavevectors, 96% gave the same result within 3%. In the others the lowest resonance moved by up to 60%, or was found on only one grid.", "The pure crystal was relaxed in each method, at 0 K and with no thermal expansion. HSE06's was relaxed in r²SCAN with the hybrid's change in the forces and stress added, as found in a supercell of 72 atoms.", "Its harmonic force constants come from moving each atom by ±0.02 Å, in r²SCAN in a supercell of 192 atoms. HSE06's and PBEsol's are those, plus the method's own difference from r²SCAN in 72 atoms. Each supercell has one k-point, away from Γ, and a cutoff of 420 eV. The dipoles' long-range part has VASP's Born charges in PBEsol, and the electronic permittivity in r²SCAN from our DFT code. It's multiplied by 1.01 in HSE06 and 0.92 in PBEsol, as fitted to their distant force constants.", "Its third- and fourth-order constants were fitted to the forces in small, randomly shaken supercells, in r²SCAN and in PBEsol. HSE06 has no fit of its own. It takes r²SCAN's, with the third order multiplied by 0.99, the ratio of the two methods' cubic forces in one shaken supercell.", "The conductivity is the lattice's alone, with three-phonon, four-phonon and natural isotope scattering, and is a mean over directions unless one is named. Relaxation times were summed over a mesh of 10,625 wavevectors, except in the three lowest branches, which our own script summed over 6,000 distinct ones that crowd towards Γ. There the three- and four-phonon rates are interpolated, with the three-phonon ones near Γ calculated on meshes two and four times as fine. For longer waves than were calculated, both are taken to fall as the square of the frequency. What the full solution of the Boltzmann equation adds to the relaxation times' result was taken from a mesh of 2,025 wavevectors, and the tunnelling between branches was added."], "known_error": "This method missed our pass mark against measurements at 300 K. For 11 impurities that give few free carriers, r²SCAN's added thermal resistivity is typically off by a factor of 1.6, either way, where the mark was 1.5. The worst three are off by 2.5 to 3, and the conductivity itself typically by 22%. Of 21 pairs of their samples that differ clearly, 15 are in the right order. A twelfth impurity gave no result. It's much worse for dopants that give free carriers. For five in Si, 3C-SiC and GaN, the measured added resistivity is typically four times r²SCAN's, and can be far more, probably because the carriers' own scattering is left out. So these values aren't those of a crystal with that many free carriers. The change in the force constants is cut off beyond the nearest atoms, in every method alike. Against r²SCAN's own forces for a frozen sound wave, on ten dopants, that put the bonds' part of the scattering off by about 10% in the middle of the acoustic band, and by a typical factor of 1.5 (2.7 at worst) at the lowest frequencies tested, either way. Against published calculations of 12 defects, r²SCAN's added resistivity is within 40% for nine. For three shallow dopants it's about two to four times smaller than theirs, which we haven't explained."}, "results": {"r²SCAN": {"mean_conductivity_at_300_K_without_free_carriers_W_per_m_K": {"pure": 339, "1e17 per cm³": 339, "1e18 per cm³": 334, "1e19 per cm³": 299, "1e20 per cm³": 175, "1e21 per cm³": 60.3}, "defects_per_cm3_that_lower_it_by": {"a tenth": 8.2e+18, "half": 1.1e+20}, "with_1e20_defects_per_cm3": {"fall_at_300_K_percent": 48, "added_thermal_resistivity_at_300_K_m_K_per_kW": 2.8, "conductivity_at_300_K_with_part_of_the_scattering_W_per_m_K": {"the change of mass alone": 178, "the change of the bonds alone": 279}, "other_conductivities_W_per_m_K": {"across c, at 300 K": {"pure": 347, "with_defects": 176}, "along c, at 300 K": {"pure": 324, "with_defects": 172}, "at 200 K": {"pure": 724, "with_defects": 261}, "at 400 K": {"pure": 219, "with_defects": 134}, "at 600 K": {"pure": 129, "with_defects": 92.2}, "with boundaries that limit free paths to 20 nm, at 300 K": {"pure": 36.8, "with_defects": 29.3}, "with boundaries that limit free paths to 100 nm, at 300 K": {"pure": 103, "with_defects": 62.6}, "with boundaries that limit free paths to 1000 nm, at 300 K": {"pure": 227, "with_defects": 110}}, "below_which_half_of_the_heat_is_carried_by_relaxation_times_at_300_K": {"frequency_THz": {"pure": 5.4}, "free_path_nm": {"pure": 280}}, "mean_scattering_rates_of_phonons_at_300_K_per_ns": {"2 THz": {"by_the_defects": 0.46, "by_their_mass_alone": 0.43, "by_their_bonds_alone": 0.044, "in_the_pure_crystal": 3.2}, "3 THz": {"by_the_defects": 2.8, "by_their_mass_alone": 2.9, "by_their_bonds_alone": 0.28, "in_the_pure_crystal": 7.0}, "4 THz": {"by_the_defects": 11, "by_their_mass_alone": 15, "by_their_bonds_alone": 0.94, "in_the_pure_crystal": 13}, "6 THz": {"by_the_defects": 99, "by_their_mass_alone": 170, "by_their_bonds_alone": 6.2, "in_the_pure_crystal": 32}, "8 THz": {"by_the_defects": 83, "by_their_mass_alone": 60, "by_their_bonds_alone": 34, "in_the_pure_crystal": 63}, "12 THz": {"by_the_defects": 81, "by_their_mass_alone": 56, "by_their_bonds_alone": 40, "in_the_pure_crystal": 150}}}, "lowest_resonance": "none up to 13 THz, below which over 90% of the pure crystal's heat is carried", "the_guest's_neighbours": [{"to": "4 N", "distance_Å": 1.82, "stretching_constant_eV_per_Å2": 14.1}], "Al's_neighbours_in_the_pure_crystal": [{"to": "3 N", "distance_Å": 1.89, "stretching_constant_eV_per_Å2": 9.0}, {"to": "1 N", "distance_Å": 1.9, "stretching_constant_eV_per_Å2": 8.2}], "principal_stiffnesses_against_moving_that_atom_alone_eV_per_Å2": {"As": [34.1, 36.3, 36.3], "Al in the pure crystal": [20.8, 23.0, 23.0]}}, "HSE06": {"mean_conductivity_at_300_K_without_free_carriers_W_per_m_K": {"pure": 334, "1e17 per cm³": 334, "1e18 per cm³": 330, "1e19 per cm³": 296, "1e20 per cm³": 174, "1e21 per cm³": 60.2}, "defects_per_cm3_that_lower_it_by": {"a tenth": 8.6e+18, "half": 1.1e+20}, "with_1e20_defects_per_cm3": {"fall_at_300_K_percent": 48, "added_thermal_resistivity_at_300_K_m_K_per_kW": 2.7, "conductivity_at_300_K_with_part_of_the_scattering_W_per_m_K": {"the change of mass alone": 177, "the change of the bonds alone": 274}, "other_conductivities_W_per_m_K": {"across c, at 300 K": {"pure": 342, "with_defects": 176}, "along c, at 300 K": {"pure": 320, "with_defects": 172}, "at 200 K": {"pure": 712, "with_defects": 259}, "at 400 K": {"pure": 216, "with_defects": 133}, "at 600 K": {"pure": 127, "with_defects": 91.9}, "with boundaries that limit free paths to 20 nm, at 300 K": {"pure": 36.8, "with_defects": 29.3}, "with boundaries that limit free paths to 100 nm, at 300 K": {"pure": 102, "with_defects": 62.6}, "with boundaries that limit free paths to 1000 nm, at 300 K": {"pure": 224, "with_defects": 111}}, "below_which_half_of_the_heat_is_carried_by_relaxation_times_at_300_K": {"frequency_THz": {"pure": 5.3}, "free_path_nm": {"pure": 280}}, "mean_scattering_rates_of_phonons_at_300_K_per_ns": {"2 THz": {"by_the_defects": 0.47, "by_their_mass_alone": 0.44, "by_their_bonds_alone": 0.046, "in_the_pure_crystal": 3.3}, "3 THz": {"by_the_defects": 2.8, "by_their_mass_alone": 2.9, "by_their_bonds_alone": 0.29, "in_the_pure_crystal": 7.1}, "4 THz": {"by_the_defects": 11, "by_their_mass_alone": 15, "by_their_bonds_alone": 1.0, "in_the_pure_crystal": 14}, "6 THz": {"by_the_defects": 94, "by_their_mass_alone": 170, "by_their_bonds_alone": 6.8, "in_the_pure_crystal": 32}, "8 THz": {"by_the_defects": 82, "by_their_mass_alone": 60, "by_their_bonds_alone": 35, "in_the_pure_crystal": 65}, "12 THz": {"by_the_defects": 82, "by_their_mass_alone": 56, "by_their_bonds_alone": 42, "in_the_pure_crystal": 150}}}, "lowest_resonance": "none up to 13 THz, below which over 90% of the pure crystal's heat is carried", "the_guest's_neighbours": [{"to": "4 N", "distance_Å": 1.82, "stretching_constant_eV_per_Å2": 14.9}], "Al's_neighbours_in_the_pure_crystal": [{"to": "3 N", "distance_Å": 1.89, "stretching_constant_eV_per_Å2": 8.8}, {"to": "1 N", "distance_Å": 1.9, "stretching_constant_eV_per_Å2": 7.9}], "principal_stiffnesses_against_moving_that_atom_alone_eV_per_Å2": {"As": [35.5, 37.8, 37.8], "Al in the pure crystal": [20.6, 22.8, 22.8]}}, "PBEsol": {"mean_conductivity_at_300_K_without_free_carriers_W_per_m_K": {"pure": 308, "1e17 per cm³": 308, "1e18 per cm³": 304, "1e19 per cm³": 273, "1e20 per cm³": 159, "1e21 per cm³": 54.0}, "defects_per_cm3_that_lower_it_by": {"a tenth": 8.5e+18, "half": 1.1e+20}, "with_1e20_defects_per_cm3": {"fall_at_300_K_percent": 48, "added_thermal_resistivity_at_300_K_m_K_per_kW": 3.0, "conductivity_at_300_K_with_part_of_the_scattering_W_per_m_K": {"the change of mass alone": 163, "the change of the bonds alone": 250}, "other_conductivities_W_per_m_K": {"across c, at 300 K": {"pure": 314, "with_defects": 160}, "along c, at 300 K": {"pure": 297, "with_defects": 158}, "at 200 K": {"pure": 644, "with_defects": 231}, "at 400 K": {"pure": 201, "with_defects": 123}, "at 600 K": {"pure": 118, "with_defects": 85.2}, "with boundaries that limit free paths to 20 nm, at 300 K": {"pure": 35.5, "with_defects": 28.4}, "with boundaries that limit free paths to 100 nm, at 300 K": {"pure": 97.6, "with_defects": 60.3}, "with boundaries that limit free paths to 1000 nm, at 300 K": {"pure": 211, "with_defects": 105}}, "below_which_half_of_the_heat_is_carried_by_relaxation_times_at_300_K": {"frequency_THz": {"pure": 5.2}, "free_path_nm": {"pure": 260}}, "mean_scattering_rates_of_phonons_at_300_K_per_ns": {"2 THz": {"by_the_defects": 0.57, "by_their_mass_alone": 0.51, "by_their_bonds_alone": 0.07, "in_the_pure_crystal": 3.7}, "3 THz": {"by_the_defects": 3.6, "by_their_mass_alone": 3.6, "by_their_bonds_alone": 0.43, "in_the_pure_crystal": 7.8}, "4 THz": {"by_the_defects": 15, "by_their_mass_alone": 20, "by_their_bonds_alone": 1.4, "in_the_pure_crystal": 15}, "6 THz": {"by_the_defects": 110, "by_their_mass_alone": 150, "by_their_bonds_alone": 9.8, "in_the_pure_crystal": 36}, "8 THz": {"by_the_defects": 77, "by_their_mass_alone": 60, "by_their_bonds_alone": 33, "in_the_pure_crystal": 70}, "12 THz": {"by_the_defects": 79, "by_their_mass_alone": 51, "by_their_bonds_alone": 36, "in_the_pure_crystal": 180}}}, "lowest_resonance": "none up to 12 THz, below which over 90% of the pure crystal's heat is carried", "the_guest's_neighbours": [{"to": "4 N", "distance_Å": 1.83, "stretching_constant_eV_per_Å2": 13.5}], "Al's_neighbours_in_the_pure_crystal": [{"to": "3 N", "distance_Å": 1.89, "stretching_constant_eV_per_Å2": 8.8}, {"to": "1 N", "distance_Å": 1.9, "stretching_constant_eV_per_Å2": 7.9}], "principal_stiffnesses_against_moving_that_atom_alone_eV_per_Å2": {"As": [32.0, 34.3, 34.3], "Al in the pure crystal": [19.6, 21.8, 21.8]}}}, "agreement": "At 300 K, 1e20 of these defects per cm³ lower the mean conductivity by 48% in r²SCAN, 48% in HSE06 and 48% in PBEsol. So the methods agree closely on the added resistivity, whose largest value is 1.11 times the smallest. Beside that of the Al that it replaces, the guest's mean stiffness is 60% higher in r²SCAN, 68% higher in HSE06 and 59% higher in PBEsol. In every method the change of mass alone scatters more than that of the bonds. None of them has a resonance in the range that was searched.", "structure": {"host": {"cell_in_Å": {"r²SCAN": {"a": 3.105, "c": 4.976}, "HSE06": {"a": 3.104, "c": 4.975}, "PBEsol": {"a": 3.113, "c": 4.982}}, "sites_in_r²SCAN": [["Al", "2b", 0.3333, 0.6667, 0.0017], ["N", "2b", 0.3333, 0.6667, 0.3833]], "starting_structure": "a measured one from the Crystallography Open Database"}, "the_guest's_place_in_r²SCAN_as_fractions_of_the_cell": [0.334, 0.667, 0.002], "nearby_atoms_in_r²SCAN_in_Å_from_the_guest_with_x_along_a_and_y_in_the_plane_of_a_and_b": [["As", 0.0, 0.0, 0.0], ["N", 1.49, -0.86, -0.58], ["N", 0.0, 1.73, -0.58], ["N", -1.49, -0.86, -0.58], ["N", 0.0, 0.0, 1.83], ["N", 0.0, 0.0, -3.09], ["Al", 1.6, -0.92, 2.51], ["Al", 0.0, 1.85, 2.51], ["Al", -1.6, -0.92, 2.51], ["Al", 1.55, -0.9, -2.57], ["Al", 0.0, 1.79, -2.57], ["Al", -1.55, -0.9, -2.57], ["Al", -1.6, 2.71, 0.01], ["Al", 1.55, -2.74, 0.01], ["Al", 3.15, 0.03, 0.01], ["Al", 1.6, 2.71, 0.01], ["Al", -3.15, 0.03, 0.01], ["Al", -1.55, -2.74, 0.01]]}, "notes": {"on all the methods": ["These values are for this defect alone, spread at random, with no clusters or precipitates. The higher concentrations may be far more than the crystal can dissolve.", "A charged defect comes with free carriers or with other defects that balance its charge, and their own scattering is left out, as is any heat that carriers conduct. For a shallow dopant, the free carriers can scatter more than the dopant does.", "The charge's pull on the ions is included only within the supercell. In 16 tests in r²SCAN, carrying it on to 11 Å by Coulomb's law typically raised the added resistivity by about 10% (from −4 to +21%), so it's probably a little low here, unless other charges screen that pull. The rates at the lowest frequencies typically rose by half, and at most nearly threefold, while some others fell. In 56 more tests it moved the lowest resonance by over 10% in about a tenth, and at most by a factor of two.", "Spin–orbit coupling is left out.", "In r²SCAN, the added resistivity at 1e20 per cm³ changes by 1.7% without the finest mesh of wavevectors, by relaxation times, and by 2.1% if the second neighbours' own force constants come from the strain alone.", "The pure crystal's own force constants and scattering rates were calculated once beforehand, in 203 core-hours, which the runs below leave out.", "VASP prints its BRMIX warning once in a charged cell's first, rough run, since that starts from neutral atoms' density. That one is harmless."]}, "run_times": ["r²SCAN relaxation in VASP, 2 runs (72 to 192 atoms): 281 to 923 s each on 32 vCPUs (AMD EPYC).", "r²SCAN relaxation in VASP (72 atoms): 57 s on 16 vCPUs (Intel Xeon).", "r²SCAN force constants in VASP (72 atoms): 1,947 s on 16 vCPUs (AMD EPYC).", "the change in the force constants, and the supercell's stability, 4 runs: 1 to 2 s each on 4 vCPUs (AMD EPYC).", "r²SCAN force constants in VASP, 2 runs (192 atoms): 1,179 to 2,202 s each on 32 vCPUs (AMD EPYC).", "the T-matrix, and the Boltzmann equation in phono3py, 3 runs: 188 to 226 s each on 16 vCPUs (Intel Xeon).", "the scattering's phase shifts, for any resonances, 3 runs: 69 to 82 s each on 16 vCPUs (AMD EPYC).", "HSE06 relaxation in VASP (72 atoms): 324 s on 16 vCPUs (AMD EPYC).", "HSE06 force constants in VASP (72 atoms): 1,742 s on 16 vCPUs (Intel Xeon).", "PBEsol relaxation in VASP (72 atoms): 78 s on 16 vCPUs (AMD EPYC).", "PBEsol force constants in VASP (72 atoms): 324 s on 16 vCPUs (AMD EPYC)."]}